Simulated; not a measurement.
{"material": "amorphous SiO₂/largely crystalline HfO₂ with an oxide layer of 75% Sc and 25% Al", "family": "dipole layers between amorphous silica and largely crystalline hafnia", "design": {"dopant": "Sc", "codopant": "Al", "share": 25}, "added_cations_1e14_per_cm2": {"Al": 1.81, "Sc": 5.44}, "method": "Learned potentials made this structure. NEP89 quenched the two films, and PET-MAD relaxed them, and then, with every mass set to 25 u, melted the middle of the stack at 5000 K, held it at 3200 K for 4.5 ps, cooled it to 1400 K in 9 ps and then to 100 K, and relaxed it. r²SCAN at 500 eV (PAW, Γ point, dipole correction) then relaxed it for up to 12 steps, towards 0.12 eV/Å. Atoms tagged 0 stayed where the potentials put them, and those tagged 2 moved as one body. The undoped stacks' and crystalline oxides' values were calculated beforehand in the DFT code, with the same PAW files. A threshold shift is the vacuum step of a blank, which is the same stack with a layer of HfO₂, less this stack's.", "check_against_measurements": "This method missed its check: for six elements, differences between mean shifts were 0.32 V off, where 0.25 was allowed and predicting no change gives 0.44. That supports a large change's direction, and not its size. The other quantities are unchecked. Measured with Al alone, in other stacks: +40 mV for each 10¹⁴/cm² (Suarez-Segovia et al., IEEE Electron Device Letters), and +0.12 V for 0.56 nm of its oxide (Zheng et al., IEEE Transactions on Electron Devices, 2022). Measured with Sc alone, in other stacks: −0.05 V for a whole film of its oxide, with fixed charge taken out (Adachi et al., ECS Transactions 11(4), 157, 2007).", "limits": "There is no silicon channel, gate metal or fixed charge, and the layer was put at the interface by hand. The potentials have no explicit long-range electrostatics. PET-MAD's energies favour large dipoles more than r²SCAN's do, so it probably exaggerates differences between layers. The slab's free faces can set its gap. The melt's height is fixed by an assumed volume for each oxide, which the added thickness mostly repeats.", "note": "This is one small glass. Its step scatters from glass to glass by 0.6 to 1.2 V, depending on the layer, so only the mean of many is a prediction. A state's shares are as the DFT code divides it among the atoms, and another division would give other shares.", "zero_of_the_shifts": "The blank only adds HfO₂ to HfO₂, which should shift nothing, yet its vacuum step lies 0.26 ± 0.05 V from that of the stack with no layer, for an unknown cause. So the zero of these shifts is unsure by about that much, and those from the blank were mostly more negative than the measured ones. This layer's mean shift is negative from the blank and positive from the stack with no layer, so the calculation doesn't show which way it moves a threshold.", "threshold_shift_of_all_cells_V": {"mean": -0.063, "standard_error": 0.067, "cells": 127, "mean_from_the_stack_with_no_layer": 0.198}, "r2SCAN": {"vacuum_step_hafnia_less_silica_eV": -1.557, "slab_gap_eV": 4.457, "highest_filled_state_shares": {"Si": 0.03, "O": 0.93, "Hf": 0.0, "Sc": 0.03, "Al": 0.0}, "lowest_empty_state_shares": {"Si": 0.0, "O": 0.38, "Hf": 0.57, "Sc": 0.04, "Al": 0.0}, "threshold_shift_V": -0.222, "largest_force_left_eV_per_angstrom": 0.097, "dopants": {"Al": {"effective_coordination_number": 3.93, "oxygen_bond_angstrom": 1.761, "share_of_its_oxygens_on_Si": 0.25, "share_of_its_oxygens_on_Hf": 0.62}, "Sc": {"effective_coordination_number": 5.21, "oxygen_bond_angstrom": 2.099, "share_of_its_oxygens_on_Si": 0.6, "share_of_its_oxygens_on_Hf": 0.35}}, "Si_O_Si_bridges": 42, "oxygens_on_one_Si": 12, "O_O_bonds": 0}, "structure_from_the_learned_potentials": {"cell_angstrom": [10.5, 10.5, 29.0], "elements": "Si O O Si O O O O O O O O O O Si O O O O Si O Si O Si O O O Si O O Si O Si Si O O O O O Si O O Si Si Si Si Si O O O O O O Si Si O O O Si Si Si Si O O O O O O Si Si O O O O O Hf O O Hf Hf O O O Hf Hf O Hf O Hf O O Hf O O O O O O O O O O Hf Hf O Hf O Hf Hf Hf O O Hf O O O O O O O O Hf O O O O O O Hf O O Hf O Hf Hf O Hf O Hf Hf Hf O O O O O O O O Sc O O O O Sc O Sc Al O Sc Sc Al O Sc", "tags": "01100000110010110111111101010010011001101110101111100110110000110000011012222112121222122211122222122121112111112111221112112121122211112221212211111111111111111111", "positions_angstrom": [[5.218, 5.362, 8.198], [1.34, 6.007, 11.949], [8.081, 3.727, 9.608], [4.324, 3.213, 6.309], [1.137, 1.319, 6.125], [6.629, 0.207, 6.327], [0.399, 10.289, 8.279], [4.559, 6.758, 7.639], [2.394, 4.33, 10.295], [4.049, 7.978, 15.622], [2.836, 3.386, 5.667], [2.194, 7.564, 6.855], [0.739, 8.04, 10.188], [7.838, 1.337, 8.444], [1.516, 3.194, 9.542], [9.606, 5.94, 10.317], [4.456, 1.588, 6.438], [9.122, 9.381, 10.036], [6.277, 6.944, 11.95], [9.268, 4.123, 15.151], [5.449, 5.538, 9.768], [4.485, 9.736, 9.602], [2.185, 8.555, 13.815], [5.585, 2.719, 11.824], [0.028, 6.51, 5.706], [9.93, 10.257, 12.555], [10.154, 7.907, 7.86], [0.116, 6.893, 11.204], [5.563, 3.87, 5.433], [4.366, 4.037, 7.731], [2.925, 1.346, 11.229], [4.326, 9.26, 6.486], [7.028, 4.199, 6.135], [9.373, 4.69, 9.299], [9.996, 7.456, 12.574], [3.38, 8.829, 8.851], [7.637, 2.713, 6.343], [5.496, 8.848, 10.465], [3.609, 10.498, 14.873], [1.472, 2.885, 6.403], [3.912, 5.774, 11.889], [7.399, 9.479, 12.07], [6.042, 8.57, 11.978], [0.607, 7.782, 6.537], [2.552, 4.9, 11.827], [0.201, 0.11, 6.658], [8.764, 10.187, 11.438], [5.584, 2.011, 13.271], [2.452, 0.906, 12.693], [3.989, 2.559, 11.436], [3.67, 0.092, 10.642], [1.792, 2.91, 7.995], [9.182, 0.542, 6.346], [5.451, 5.666, 11.387], [7.774, 2.122, 9.86], [9.522, 5.233, 7.756], [6.293, 2.091, 10.522], [1.703, 1.796, 10.315], [10.381, 8.952, 9.092], [7.81, 1.194, 6.843], [5.103, 0.162, 6.879], [3.623, 8.076, 7.425], [10.493, 3.602, 9.653], [8.614, 1.25, 10.936], [5.194, 0.178, 8.487], [0.514, 9.245, 5.822], [6.644, 5.122, 7.43], [0.252, 3.848, 5.93], [9.777, 5.136, 6.169], [3.733, 8.922, 14.311], [2.485, 3.843, 13.082], [8.309, 4.967, 5.447], [0.143, 1.948, 19.884], [5.473, 8.526, 21.742], [5.474, 5.807, 21.558], [1.976, 7.061, 23.14], [1.975, 5.808, 21.558], [10.188, 7.391, 15.971], [9.15, 5.998, 19.486], [5.471, 1.806, 23.131], [8.871, 1.965, 17.812], [3.721, 0.513, 23.496], [3.742, 9.94, 19.914], [7.222, 9.644, 22.028], [0.223, 4.398, 22.046], [1.97, 3.281, 21.749], [3.843, 8.612, 18.378], [7.219, 2.953, 23.566], [8.97, 1.806, 23.134], [8.972, 3.284, 21.753], [8.991, 4.495, 18.209], [3.968, 3.496, 17.782], [7.242, 9.883, 19.769], [7.222, 8.208, 23.562], [1.966, 0.557, 21.545], [8.977, 5.812, 21.564], [8.969, 0.559, 21.545], [1.975, 8.528, 21.742], [0.304, 4.736, 19.943], [0.22, 2.952, 23.567], [5.471, 0.555, 21.544], [5.668, 2.157, 17.822], [3.722, 4.396, 22.038], [1.81, 0.738, 19.452], [1.137, 1.693, 14.786], [5.297, 5.852, 19.387], [3.724, 8.209, 23.561], [2.064, 5.917, 19.206], [7.297, 3.312, 18.421], [0.146, 3.315, 18.374], [5.686, 7.583, 18.468], [3.771, 4.546, 19.864], [5.474, 7.06, 23.141], [3.78, 5.658, 17.558], [2.172, 7.474, 17.508], [2.195, 9.883, 17.874], [7.219, 0.511, 23.501], [3.726, 5.764, 23.513], [0.285, 7.12, 19.036], [9.061, 9.761, 17.793], [2.158, 5.789, 15.09], [3.724, 9.644, 22.024], [7.189, 4.891, 19.936], [10.451, 3.606, 16.267], [7.224, 5.764, 23.518], [3.571, 7.18, 19.769], [8.974, 8.53, 21.75], [0.23, 9.874, 19.806], [8.987, 0.602, 19.43], [5.473, 3.28, 21.747], [0.231, 5.765, 23.521], [1.969, 1.806, 23.133], [5.794, 4.549, 17.901], [5.432, 0.833, 19.359], [7.126, 8.841, 17.753], [0.542, 10.024, 15.802], [0.224, 9.646, 22.026], [0.218, 0.511, 23.501], [8.976, 7.063, 23.146], [0.353, 8.67, 17.456], [7.222, 4.398, 22.043], [8.692, 2.64, 14.874], [3.72, 2.954, 23.562], [0.228, 8.209, 23.56], [10.342, 4.811, 14.117], [1.919, 4.18, 18.043], [1.034, 1.589, 17.607], [3.342, 2.748, 15.908], [8.277, 7.096, 18.056], [0.994, 10.314, 13.659], [8.241, 5.25, 15.657], [4.912, 8.872, 13.149], [7.231, 1.936, 19.842], [7.389, 8.218, 15.945], [2.26, 0.753, 16.273], [3.515, 1.873, 19.061], [9.893, 1.483, 15.976], [3.12, 6.615, 16.243], [5.351, 9.988, 17.826], [3.769, 1.921, 13.935], [1.576, 3.855, 14.906], [8.473, 6.88, 16.22], [6.032, 4.274, 11.978], [0.625, 6.802, 14.074]]}, "structure_after_r2SCAN": {"cell_angstrom": [10.5, 10.5, 29.0], "elements": "Si O O Si O O O O O O O O O O Si O O O O Si O Si O Si O O O Si O O Si O Si Si O O O O O Si O O Si Si Si Si Si O O O O O O Si Si O O O Si Si Si Si O O O O O O Si Si O O O O O Hf O O Hf Hf O O O Hf Hf O Hf O Hf O O Hf O O O O O O O O O O Hf Hf O Hf O Hf Hf Hf O O Hf O O O O O O O O Hf O O O O O O Hf O O Hf O Hf Hf O Hf O Hf Hf Hf O O O O O O O O Sc O O O O Sc O Sc Al O Sc Sc Al O Sc", "tags": "01100000110010110111111101010010011001101110101111100110110000110000011012222112121222122211122222122121112111112111221112112121122211112221212211111111111111111111", "positions_angstrom": [[5.218, 5.362, 8.198], [1.354, 6.113, 11.84], [8.115, 3.748, 9.588], [4.324, 3.213, 6.309], [1.137, 1.319, 6.125], [6.629, 0.207, 6.327], [0.399, 10.289, 8.279], [4.559, 6.758, 7.639], [2.474, 4.427, 10.205], [4.017, 8.292, 15.593], [2.836, 3.386, 5.667], [2.194, 7.564, 6.855], [0.788, 8.084, 10.145], [7.838, 1.337, 8.444], [1.552, 3.28, 9.522], [9.571, 6.018, 10.272], [4.456, 1.588, 6.438], [9.112, 9.374, 10.022], [6.3, 7.031, 11.968], [9.196, 4.4, 14.866], [5.494, 5.582, 9.755], [4.478, 9.746, 9.592], [2.197, 8.777, 13.735], [5.654, 2.816, 11.8], [0.028, 6.51, 5.706], [9.925, 10.315, 12.504], [10.154, 7.907, 7.86], [0.109, 6.953, 11.128], [5.563, 3.87, 5.433], [4.366, 4.037, 7.731], [2.985, 1.43, 11.172], [4.326, 9.26, 6.486], [7.028, 4.199, 6.135], [9.384, 4.732, 9.297], [9.962, 7.575, 12.448], [3.38, 8.829, 8.851], [7.637, 2.713, 6.343], [5.499, 8.875, 10.452], [3.6, 10.752, 14.778], [1.472, 2.885, 6.403], [3.936, 5.916, 11.824], [7.396, 9.568, 12.047], [6.05, 8.655, 11.965], [0.607, 7.782, 6.537], [2.582, 5.04, 11.724], [0.201, 0.11, 6.658], [8.766, 10.225, 11.395], [5.636, 2.148, 13.262], [2.494, 1.045, 12.634], [4.055, 2.635, 11.409], [3.683, 0.144, 10.614], [1.792, 2.91, 7.995], [9.182, 0.542, 6.346], [5.482, 5.766, 11.366], [7.802, 2.153, 9.834], [9.522, 5.233, 7.756], [6.334, 2.151, 10.513], [1.749, 1.89, 10.296], [10.381, 8.952, 9.092], [7.81, 1.194, 6.843], [5.103, 0.162, 6.879], [3.623, 8.076, 7.425], [10.542, 3.704, 9.698], [8.655, 1.286, 10.894], [5.194, 0.178, 8.487], [0.514, 9.245, 5.822], [6.644, 5.122, 7.43], [0.252, 3.848, 5.93], [9.777, 5.136, 6.169], [3.728, 9.187, 14.233], [2.518, 3.975, 12.96], [8.309, 4.967, 5.447], [0.033, 2.277, 19.608], [5.369, 8.869, 21.436], [5.37, 6.15, 21.251], [1.873, 7.405, 22.833], [1.872, 6.151, 21.251], [10.11, 7.682, 15.745], [9.045, 6.323, 19.188], [5.367, 2.149, 22.824], [8.764, 2.3, 17.527], [3.618, 0.856, 23.189], [3.675, 10.262, 19.606], [7.118, 9.987, 21.722], [0.12, 4.742, 21.739], [1.867, 3.624, 21.442], [3.768, 8.919, 18.054], [7.116, 3.297, 23.259], [8.866, 2.149, 22.827], [8.869, 3.628, 21.446], [8.895, 4.832, 17.909], [3.88, 3.821, 17.541], [7.135, 10.219, 19.46], [7.118, 8.551, 23.255], [1.863, 0.901, 21.238], [8.873, 6.156, 21.257], [8.866, 0.902, 21.238], [1.871, 8.871, 21.435], [0.201, 5.07, 19.646], [0.117, 3.296, 23.26], [5.368, 0.898, 21.237], [5.568, 2.485, 17.554], [3.619, 4.739, 21.731], [1.701, 1.06, 19.167], [1.06, 1.966, 14.584], [5.199, 6.185, 19.082], [3.621, 8.553, 23.254], [1.961, 6.251, 18.927], [7.199, 3.645, 18.13], [0.047, 3.643, 18.094], [5.626, 7.924, 18.222], [3.673, 4.857, 19.578], [5.37, 7.403, 22.834], [3.705, 5.992, 17.363], [2.039, 7.752, 17.245], [2.092, 10.173, 17.624], [7.116, 0.855, 23.194], [3.622, 6.108, 23.206], [0.179, 7.456, 18.794], [8.938, 10.125, 17.456], [2.147, 6.016, 14.879], [3.62, 9.988, 21.718], [7.091, 5.223, 19.632], [10.338, 3.872, 16.01], [7.12, 6.108, 23.212], [3.478, 7.509, 19.476], [8.87, 8.874, 21.444], [0.111, 10.192, 19.475], [8.869, 0.942, 19.122], [5.37, 3.624, 21.44], [0.127, 6.109, 23.214], [1.866, 2.149, 22.826], [5.71, 4.88, 17.588], [5.341, 1.136, 19.057], [7.027, 9.17, 17.41], [0.479, 10.31, 15.594], [0.121, 9.99, 21.72], [0.114, 0.855, 23.195], [8.872, 7.406, 22.84], [0.25, 8.996, 17.249], [7.119, 4.742, 21.736], [8.623, 2.92, 14.572], [3.617, 3.297, 23.255], [0.124, 8.552, 23.253], [10.33, 5.054, 13.885], [1.816, 4.514, 17.728], [0.917, 1.894, 17.352], [3.254, 3.017, 15.71], [8.204, 7.445, 17.758], [0.995, 10.516, 13.552], [8.183, 5.548, 15.351], [4.915, 9.032, 13.106], [7.137, 2.27, 19.551], [7.277, 8.483, 15.628], [2.188, 1.072, 16.076], [3.399, 2.18, 18.756], [9.781, 1.752, 15.717], [3.038, 6.892, 16.034], [5.268, 10.317, 17.504], [3.777, 2.177, 13.796], [1.516, 4.08, 14.728], [8.393, 7.175, 15.928], [6.061, 4.377, 11.963], [0.593, 7.038, 13.956]]}, "run_times": ["melt and quench of 2 cells with the learned potential PET-MAD, 64 runs (164 atoms): 2,057 to 5,938 s each on 4 vCPUs (AMD EPYC, Intel Xeon).", "r²SCAN relaxation, 128 runs (164 atoms): 103 to 852 s each on 16 vCPUs (AMD EPYC, Intel Xeon).", "HSE06 single point, 4 runs (164 atoms): 403 to 654 s each on 16 vCPUs (AMD EPYC)."]}